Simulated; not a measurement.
{"formula": "WMnP2", "space_group": "P6_3/mmc", "property": "altermagnetism and spin splitting", "method": {"name": "r²SCAN", "program": "dft", "known_error": "Its classing of a given order agreed with a second analysis for all 137 antiferromagnets in our tests, and r²SCAN overstated the largest splitting by 40% in the one metal that we set against photoemission (Yang et al., arXiv:2405.12575)."}, "notes": ["The remaining notes are on the crystal's structure and ground state.", "r²SCAN can give a metal moments that are too large, or that the real one lacks, and can choose the wrong order."], "values": {"is_altermagnet": true, "largest_spin_moment_within_a_sphere_μB": 2.72, "wave_type": "g", "mean_splitting_in_the_top_1_eV_of_filled_states_eV": 0.048, "mean_splitting_in_the_bottom_1_eV_of_empty_states_eV": 0.043, "largest_splitting_in_those_filled_states_eV": 0.233, "largest_spin_polarisation_of_a_current_percent": 0, "is_clearly_below_other_sorts_of_order": null, "best_other_order_less_best_altermagnet_meV_per_magnetic_atom": 17}, "structure": {"cell": {"a": 3.257, "c": 12.152}, "sites": [["W", "2b", 0, 0, 0.25], ["Mn", "2a", 0, 0, 0], ["P", "4f", "1/3", "2/3", 0.1198]], "relaxed_in": "r²SCAN", "starting_structure": "a calculated one, made by putting other elements into a structure from the Materials Project or the Crystallography Open Database and relaxing it with the learned potential PET-OMat"}, "ground_state": {"method": "r²SCAN", "program": "dft", "energy_above_hull_meV_per_atom": 0, "magnetic_order": "antiferromagnetic"}, "notes_on_the_results": {"notes": ["In the calculated order, spins are parallel out to 5.64 Å, and opposed in all of the Mn–Mn pairs at 6.08 Å and in none at 6.51 Å. The real crystal's pattern can be another.", "It is an altermagnet, of g-wave type. No translation or inversion takes one spin's atoms to the other's, but a sixfold screw rotation does. So the two spins' bands are split, with a sign that changes across four surfaces through Γ. Of the orders that were searched, the best that isn't an altermagnet lies 17 meV per Mn higher. That compares the best order of each sort on the structure and k-points of the search's rougher runs, and so leaves out what each gains by relaxing. The two oppose about the same shares of the near pairs of spins, so a list of orders by those shares may show them as one. An order that alternates from cell to cell is no altermagnet. For each of the 3 distinct ways to double the cell, the one that is most like this order was also run, with no atom moved from this order's own relaxed structure. The lowest of those, which alternates across the (001) planes, lies 18 meV per Mn higher. The energy that is given for the best other order counts the lowest of the doubled cells too.", "The splittings leave out spin–orbit coupling, and are between each band and the same band of the other spin at its k-point. A mean splitting is over a mesh of 1,009 k-points that is skewed to keep off the planes where symmetry allows no splitting. The largest splitting found in the top 1 eV of the filled states is 0.23 eV, between −0.89 and −0.66 eV from the Fermi level, at a point near k = (0.3, 0.09, 0.28). Bands are paired in order of energy, which understates a splitting where they cross. By its symmetry, a current is unpolarised in every direction. Here k is in the reciprocal axes of the conventional cell."]}, "run_times": {"this_property": ["r²SCAN single point with band energies (8 atoms, 900 k-points, bands at 504 k-points, spin-polarised): 19 s on 16 vCPUs (AMD EPYC).", "r²SCAN single point (8 atoms, 576 k-points, spin-polarised): 17 s on 4 vCPUs (AMD EPYC).", "r²SCAN single point, 3 runs (16 atoms, 288 k-points, spin-polarised): 14 to 26 s each on 16 vCPUs (AMD EPYC), summing to 57 s.", "Together these used 21 vCPU-minutes."]}}